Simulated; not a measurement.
{"formula": "Ag", "space_group": "Fm-3m", "property": "sound speeds, the Debye temperature, and rough estimates of the thermal conductivity", "method": {"name": "Christoffel's equation for sound, starting from the crystal as relaxed in r²SCAN+rVV10", "program": "dft", "run_in": "r²SCAN+rVV10", "by_quantity": ["Debye temperature, longitudinal speed of sound, transverse speed of sound: r²SCAN+rVV10, from the elastic constants"], "in_general": "The elastic constants, from strained cells in the ground state's own method, give the speeds and the Debye temperature. Cahill's model gives the conductivity of a glass, and Slack's formula a rough one for the crystal, with no scattering calculated and the anharmonicity guessed from Poisson's ratio. In our test on 51 measured crystals, with r²SCAN's elastic constants, Slack's was typically off by a factor of 2.6, either way. The ground state's own program gives the stresses. Our own scripts fit the elastic constants to them, and apply the published formulas."}, "structure": {"cell": {"a": 4.077}, "sites": [["Ag", "4a", 0, 0, 0]], "relaxed_in": "r²SCAN+rVV10", "starting_structure": "a measured one from the Crystallography Open Database"}, "values": {"longitudinal_sound_speed_of_a_polycrystal_in_km/s": 3.84, "shear_sound_speed_of_a_polycrystal_in_km/s": 1.75, "Debye_mean_of_the_sound_speeds_in_km/s": 1.94, "highest_sound_speed_in_any_direction_in_km/s": 4.12, "lowest_sound_speed_in_any_direction_in_km/s": 1.27, "acoustic_impedance_of_a_polycrystal_in_MRayl": 40.6, "Debye_temperature_from_the_elastic_constants_in_K": 225, "least_lattice_thermal_conductivity_at_300_K_by_Cahill's_model_in_W/(m_K)": 0.59, "lattice_thermal_conductivity_at_300_K_by_Slack's_formula_in_W/(m_K)": null}, "notes_on_the_results": {"notes": ["Sound, from the elastic constants by the DFT code's r²SCAN+rVV10: in a polycrystal 3.84 km/s lengthwise and 1.75 in shear, from a bulk modulus of 113 GPa, a shear modulus of 32.5 GPa and a density of 10.58 g/cm³. Its acoustic impedance is 40.6 MRayl.", "The three waves' speeds in km/s are 3.58, 2.17 and 2.17 along a. Over all directions they range from 1.27 to 4.12.", "Debye temperature: 225 K, from a mean speed of 1.94 km/s, which is over the single crystal's directions and weights the slowest waves most.", "Cahill's model gives 0.59 W/(m K) at 300 K for the conductivity that its lattice would have as a glass, which is roughly the least that it could have.", "In r²SCAN+rVV10 it is a metal, whose electrons carry and scatter heat, so Slack's estimate is left out."]}, "run_times": {"this_calculation": ["r²SCAN+rVV10 relaxation in a fixed cell for the elastic constants, 2 runs (1 atom, 28×28×28 k-mesh, 1 step): 6 s each on 16 vCPUs (AMD EPYC)."]}}